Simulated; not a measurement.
{"property": "hyperfine couplings of a paramagnetic defect, as ESR and ENDOR would see them", "host": "α-Al₂O₃", "formula": "Al2O3", "defect": "Ga on a site of Al next to N on a site of O", "symbol": "Ga_Al–N_O", "charge": 2, "spin_S": "1/2", "method": "Every coupling is calculated by DFT, and not measured, in the plane-wave PAW program VASP 6.6.1 (a patched build), with the tensors as in Szász, Hornos, Marsman and Gali (Phys. Rev. B 88, 075202). Each is under its method's name: the screened hybrid HSE06; DD-PBE0, an unscreened hybrid with a share of 1/ε∞ = 0.322 of exact exchange (with ε∞ from r²SCAN in our DFT code); the meta-GGA r²SCAN; or the GGA PBEsol. With less exact exchange a trapped carrier tends to spread further. The cell has 190 sites, on r²SCAN's lattice from our DFT code, with the Γ point alone, a cutoff of 405 eV and the PAW files Al_GW, Ga_d_GW, N and O. The starting structure and the spin came from an earlier search over sites, shapes and spins, in r²SCAN and HSE06 in our DFT code. HSE06 relaxed it at that spin, aiming at forces under 0.05 eV/Å. Each method was then made self-consistent at that one structure and spin, from HSE06's orbitals. The contact term includes VASP's perturbative term for the core's polarisation at N and O, which VASP finds with a GGA's potential in every method. It leaves out the frozen core's polarisation at Al and Ga. The calculation is scalar-relativistic, with no spin–orbit coupling, and so has no g shift and no orbital term. It has no vibrations either. Nuclear spins, moments and abundances are from EasySpin's table, after Stone (IAEA INDC(NDS)-0658 and 0650).", "lab_check": "For nuclei other than transition-metal guests' own, the method passed its check against 73 measured couplings of 45 centres: HSE06's median error in a coupling's size was 7%, with 65 within 30%. DD-PBE0's was 7%, r²SCAN's 10% and PBEsol's 19%. HSE06's median error in 16 measured quadrupole couplings' sizes was 8%, and 58 of 71 centres had the point group of their source's model. Signs weren't checked, and many of the measured values were read from abstracts or from others' tables. Another 8 measured centres have no finished calculation.", "known_error": "In tests in HSE06 on a few centres, the largest coupling of the atom with the most spin changed by up to 7% in a cell twice as large (5 centres, in SiC, AlN, Si₃N₄ and HfO₂), by up to 3% with a higher cutoff and finer grids (9 centres), and by under 1% when relaxed further (10). In the first two of those tests, weaker couplings changed by up to 11% and 6%. All of those were at the Γ point. For five more centres in smaller cells of InGaZnO₄, In₂O₃ and ZnO, three of them at a mean-value point, the higher cutoff and finer grids changed none by over 4%. In narrower gaps the spin reaches further, and the errors are larger: for Se⁺ in Si, in PBEsol, 512 sites on a mesh changed the nearest Si's coupling by about 20%, and a weaker one by over a factor of two. Each PAW file was tested on a few small radicals or free ions, against all-electron X2C in PySCF in the same functional, with the coupling's operator by our own code. Each isotope below has VASP's error in a for the worst test with s-like spin, and for the worst with pure p or d spin, whose a comes from polarisation alone, where there was such a test. Those errors are percentages of the all-electron HSE06 value, and a positive one lies on the side away from zero. With p or d spin, much of r²SCAN's and PBEsol's difference from HSE06 in a is this error in the core's treatment, so b and the atoms' spins compare the functionals more fairly. The field gradients weren't tested in that way. Quadrupole couplings of B, Zn, Ga, Ge and In may be somewhat off. Searching 61 defects again, with three times the random moves, found a lower state at 7 of their 183 stable charges (4%).", "definitions": "Couplings are for H = S·A·I, with the state's whole spin S, and include the sign of the isotope's magnetic moment. The isotropic part a is the contact term. The axial part b is half of the dipolar principal value of largest size, so an axial tensor has a + 2b along its axis and a − b across it. At g = 2, 28.0 MHz splits a line by 1 mT. Vzz is the electric field gradient's principal value of largest size, and η is |Vxx − Vyy|/|Vzz|. In the methods other than HSE06, b and Vzz are from the principal values whose axes lie nearest to HSE06's. An atom's spin is the net spin, in electrons, of all the space that is nearer to it than to any other atom, so a vacancy's is shared among its neighbours. The parts by angular momentum are those within its PAW sphere, which misses much of a diffuse orbital and can take in some of a neighbour's. Places are in Å from the defect's middle. They and the axes are in the Cartesian frame of the primitive cell below. A small v is a vacancy.", "notes": ["The quadrupole coupling of Al may be somewhat too small, through its PAW file."], "structure_in_HSE06": {"in_words": "One N lies 0.64 Å from a 4-fold site of O, with 1 O at 1.44 Å and 3 Al at 1.96 to 2.10 Å. One Ga lies on a 6-fold site of Al, with 5 O at 1.82 to 2.13 Å. Those two atoms are 2.64 Å apart. Of the host's other atoms, these have drawn apart: O–Al from 1.97 to 2.88 Å.", "atoms_as_element_x_y_z_spin": ["N 0.27 -0.83 0.99 0.73", "Ga -0.27 0.83 -0.99 0.00", "O -0.62 -0.74 2.12 0.06", "O -1.17 2.26 -1.70 0.00", "O 1.49 0.84 -1.60 0.00", "O -0.95 -0.78 -1.64 0.01", "Al -0.27 -2.14 -0.38 0.00", "O -1.61 0.80 0.51 0.05", "Al -0.06 1.02 1.86 0.01", "Al 2.31 -0.61 1.48 0.00", "O 0.58 2.06 0.53 0.01", "O 1.55 -1.90 2.73 0.08", "O -1.91 -2.13 0.47 0.00"]}, "spin_on_all_atoms_by_element": {"HSE06": {"Al": 0.02, "Ga": 0.0, "N": 0.73, "O": 0.24}, "DD-PBE0": {"Al": 0.02, "Ga": 0.0, "N": 0.75, "O": 0.23}, "r²SCAN": {"Al": 0.02, "Ga": 0.0, "N": 0.71, "O": 0.28}, "PBEsol": {"Al": 0.03, "Ga": 0.01, "N": 0.63, "O": 0.34}}, "isotopes": {"¹⁴N": {"I": "1", "γ/2π_MHz/T": 3.078, "Q_barn": 0.02044, "natural_abundance_percent": 99.632, "tests_on_radicals": {"with s-like spin": {"all_electron_a_in_HSE06_MHz": 127, "VASP's_error_percent": {"HSE06": 2, "r²SCAN": 13, "PBEsol": 5}}, "with pure p spin": {"all_electron_a_in_HSE06_MHz": 26.2, "VASP's_error_percent": {"HSE06": 6, "r²SCAN": 67, "PBEsol": 22}}, "VASP's_error_in_b_in_HSE06_percent": 3}}, "⁶⁹Ga": {"I": "3/2", "γ/2π_MHz/T": 10.248, "Q_barn": 0.171, "natural_abundance_percent": 60.108, "tests_on_radicals": {"with s-like spin": {"all_electron_a_in_HSE06_MHz": 1783, "VASP's_error_percent": {"HSE06": -1, "r²SCAN": -3, "PBEsol": 0}}, "with pure p spin": {"all_electron_a_in_HSE06_MHz": -310, "VASP's_error_percent": {"HSE06": 22, "r²SCAN": 31, "PBEsol": 5}}, "VASP's_error_in_b_in_HSE06_percent": -2}}, "¹⁷O": {"I": "5/2", "γ/2π_MHz/T": -5.774, "Q_barn": -0.0256, "natural_abundance_percent": 0.038, "tests_on_radicals": {"with s-like spin": {"all_electron_a_in_HSE06_MHz": -275, "VASP's_error_percent": {"HSE06": 3, "r²SCAN": 15, "PBEsol": 6}}, "with pure p spin": {"all_electron_a_in_HSE06_MHz": -58.8, "VASP's_error_percent": {"HSE06": 5, "r²SCAN": 69, "PBEsol": 19}}, "VASP's_error_in_b_in_HSE06_percent": 2}}, "²⁷Al": {"I": "5/2", "γ/2π_MHz/T": 11.103, "Q_barn": 0.1466, "natural_abundance_percent": 100.0, "tests_on_radicals": {"with s-like spin": {"all_electron_a_in_HSE06_MHz": 640, "VASP's_error_percent": {"HSE06": -1, "r²SCAN": -5, "PBEsol": 0}}, "with pure p spin": {"all_electron_a_in_HSE06_MHz": -118, "VASP's_error_percent": {"HSE06": 4, "r²SCAN": 11, "PBEsol": -4}}, "VASP's_error_in_b_in_HSE06_percent": 0}}}, "about_the_shells": "No symmetry was imposed on the runs. The approximate point group has those of the crystal's operations that keep the nearby atoms within 0.07 Å (0.2 Å in a flexible network, if its bonds match), and the main spins and their couplings within 15%, in HSE06 or on a mesh if one was run. Spins and tensors are averaged over it, since the supercell and its k-point often have less symmetry than the defect. Where they split like nuclei by more than that, the group found is too low. A shell is the nuclei of one element that lie about as far from the defect's middle and whose principal values match within about 5% of the largest, by symmetry or by chance. Its values are their mean, and its place, neighbours and axis are those of one of them. Only the defect's own atoms, those with the most spin and the most strongly coupled are given, and none that lies nearly as close to the defect's image in the next cell. The values are for one frozen structure, whose spin can be gathered on fewer atoms than ESR finds. A real centre that hops or tunnels between like distortions shows their average, and one on another of the host's sites may differ.", "approximate_point_group": "C1", "shells": [{"nucleus": "¹⁴N", "count": 1, "role": "the defect's own and the one with the most spin in HSE06", "place_Å": "0.27 -0.83 0.99", "neighbours": "1 O at 1.44 Å and 3 Al at 1.96 to 2.10 Å", "spin_on_each_atom": {"HSE06": 0.732, "DD-PBE0": 0.753, "r²SCAN": 0.706, "PBEsol": 0.632}, "spin_in_its_sphere_in_HSE06": {"s": 0.021, "p": 0.513}, "isotropic_a_MHz": {"HSE06": 31.4, "DD-PBE0": 34.2, "r²SCAN": 54.6, "PBEsol": 21.3}, "core's_part_of_a_in_HSE06_MHz": -39.3, "axial_b_MHz": {"HSE06": 39.6, "DD-PBE0": 40.5, "r²SCAN": 39.3, "PBEsol": 33.9}, "principal_values_in_HSE06_MHz": [111, -8.51, -7.78], "axis_of_b_in_HSE06": "-0.54 0.71 -0.45", "quadrupole_coupling_eQVzz/h_MHz": {"HSE06": -7.63, "DD-PBE0": -7.76, "r²SCAN": -7.58, "PBEsol": -6.95}, "η_in_HSE06": 0.55}, {"nucleus": "⁶⁹Ga", "count": 1, "role": "the defect's own", "place_Å": "-0.27 0.83 -0.99", "from_the_nearest_atom_with_the_most_spin_Å": 2.64, "neighbours": "5 O at 1.82 to 2.13 Å", "spin_on_each_atom": {"HSE06": 0.004, "DD-PBE0": 0.003, "r²SCAN": 0.003, "PBEsol": 0.006}, "spin_in_its_sphere_in_HSE06": {"s": -0.002, "p": -0.003, "d": 0.004}, "isotropic_a_MHz": {"HSE06": -43.2, "DD-PBE0": -45.3, "r²SCAN": -42.5, "PBEsol": -25.4}, "axial_b_MHz": {"HSE06": 1.99, "DD-PBE0": 2.0, "r²SCAN": 1.88, "PBEsol": 2.02}, "principal_values_in_HSE06_MHz": [-45.7, -44.6, -39.2], "axis_of_b_in_HSE06": "0.68 -0.61 0.39", "quadrupole_coupling_eQVzz/h_MHz": {"HSE06": 31.6, "DD-PBE0": 32.0, "r²SCAN": 30.7, "PBEsol": 30.0}, "η_in_HSE06": 0.27}, {"nucleus": "¹⁷O", "count": 1, "place_Å": "1.55 -1.90 2.73", "from_the_nearest_atom_with_the_most_spin_Å": 2.41, "neighbours": "4 Al at 1.84 to 2.01 Å", "spin_on_each_atom": {"HSE06": 0.075, "DD-PBE0": 0.069, "r²SCAN": 0.086, "PBEsol": 0.1}, "spin_in_its_sphere_in_HSE06": {"s": 0.002, "p": 0.066}, "isotropic_a_MHz": {"HSE06": -14.4, "DD-PBE0": -15.6, "r²SCAN": -18.0, "PBEsol": -9.32}, "core's_part_of_a_in_HSE06_MHz": 11.0, "axial_b_MHz": {"HSE06": -13.7, "DD-PBE0": -12.8, "r²SCAN": -15.4, "PBEsol": -16.8}, "principal_values_in_HSE06_MHz": [-41.8, -0.78, -0.71], "axis_of_b_in_HSE06": "0.33 -0.43 0.84", "quadrupole_coupling_eQVzz/h_MHz": {"HSE06": 2.3, "DD-PBE0": 2.38, "r²SCAN": 2.11, "PBEsol": 1.9}, "η_in_HSE06": 0.11}, {"nucleus": "¹⁷O", "count": 1, "place_Å": "-0.62 -0.74 2.12", "from_the_nearest_atom_with_the_most_spin_Å": 1.44, "neighbours": "1 N at 1.44 Å and 3 Al at 1.87 to 2.15 Å", "spin_on_each_atom": {"HSE06": 0.064, "DD-PBE0": 0.061, "r²SCAN": 0.065, "PBEsol": 0.07}, "spin_in_its_sphere_in_HSE06": {"s": 0.001, "p": 0.044}, "isotropic_a_MHz": {"HSE06": -7.05, "DD-PBE0": -8.06, "r²SCAN": -13.9, "PBEsol": -2.58}, "core's_part_of_a_in_HSE06_MHz": 8.36, "axial_b_MHz": {"HSE06": -14.5, "DD-PBE0": -14.4, "r²SCAN": -13.5, "PBEsol": -13.9}, "principal_values_in_HSE06_MHz": [-36.0, 9.77, 5.05], "axis_of_b_in_HSE06": "-0.39 0.76 -0.52", "quadrupole_coupling_eQVzz/h_MHz": {"HSE06": -13.3, "DD-PBE0": -13.4, "r²SCAN": -13.3, "PBEsol": -12.4}, "η_in_HSE06": 0.38}, {"nucleus": "¹⁷O", "count": 1, "place_Å": "-1.61 0.80 0.51", "from_the_nearest_atom_with_the_most_spin_Å": 2.54, "neighbours": "3 Al at 1.87 to 2.06 Å and 1 Ga at 2.01 Å", "spin_on_each_atom": {"HSE06": 0.049, "DD-PBE0": 0.047, "r²SCAN": 0.053, "PBEsol": 0.06}, "spin_in_its_sphere_in_HSE06": {"s": 0.001, "p": 0.042}, "isotropic_a_MHz": {"HSE06": -7.11, "DD-PBE0": -7.75, "r²SCAN": -10.0, "PBEsol": -5.01}, "core's_part_of_a_in_HSE06_MHz": 6.95, "axial_b_MHz": {"HSE06": -8.61, "DD-PBE0": -8.29, "r²SCAN": -9.17, "PBEsol": -9.77}, "principal_values_in_HSE06_MHz": [-24.3, 1.67, 1.32], "axis_of_b_in_HSE06": "0.82 -0.43 -0.37", "quadrupole_coupling_eQVzz/h_MHz": {"HSE06": 2.29, "DD-PBE0": 2.29, "r²SCAN": 2.19, "PBEsol": 2.17}, "η_in_HSE06": 0.76}, {"nucleus": "²⁷Al", "count": 1, "place_Å": "-0.27 -2.14 -0.38", "from_the_nearest_atom_with_the_most_spin_Å": 1.96, "neighbours": "5 O at 1.84 to 1.98 Å and 1 N at 1.96 Å", "spin_on_each_atom": {"HSE06": -0.004, "DD-PBE0": -0.004, "r²SCAN": -0.005, "PBEsol": -0.003}, "spin_in_its_sphere_in_HSE06": {"s": -0.002, "p": -0.004}, "isotropic_a_MHz": {"HSE06": -19.8, "DD-PBE0": -20.7, "r²SCAN": -20.7, "PBEsol": -17.2}, "axial_b_MHz": {"HSE06": 0.53, "DD-PBE0": 0.5, "r²SCAN": 0.38, "PBEsol": 0.51}, "principal_values_in_HSE06_MHz": [-20.4, -20.3, -18.8], "axis_of_b_in_HSE06": "0.13 0.58 0.80", "quadrupole_coupling_eQVzz/h_MHz": {"HSE06": 4.38, "DD-PBE0": 4.39, "r²SCAN": 4.25, "PBEsol": 4.4}, "η_in_HSE06": 0.64}, {"nucleus": "²⁷Al", "count": 1, "place_Å": "-0.08 -2.07 3.56", "from_the_nearest_atom_with_the_most_spin_Å": 2.88, "neighbours": "6 O at 1.84 to 2.04 Å", "spin_on_each_atom": {"HSE06": 0.008, "DD-PBE0": 0.008, "r²SCAN": 0.009, "PBEsol": 0.01}, "spin_in_its_sphere_in_HSE06": {"s": 0.002, "p": 0.004, "d": 0.002}, "isotropic_a_MHz": {"HSE06": 14.3, "DD-PBE0": 13.8, "r²SCAN": 15.3, "PBEsol": 16.9}, "axial_b_MHz": {"HSE06": 2.16, "DD-PBE0": 2.12, "r²SCAN": 2.16, "PBEsol": 2.23}, "principal_values_in_HSE06_MHz": [18.6, 12.5, 11.8], "axis_of_b_in_HSE06": "0.17 -0.63 0.75", "quadrupole_coupling_eQVzz/h_MHz": {"HSE06": 6.29, "DD-PBE0": 6.37, "r²SCAN": 5.93, "PBEsol": 5.9}, "η_in_HSE06": 0.44}, {"nucleus": "²⁷Al", "count": 1, "place_Å": "2.31 -0.61 1.48", "from_the_nearest_atom_with_the_most_spin_Å": 2.1, "neighbours": "5 O at 1.84 to 1.96 Å and 1 N at 2.10 Å", "spin_on_each_atom": {"HSE06": 0.004, "DD-PBE0": 0.004, "r²SCAN": 0.002, "PBEsol": 0.005}, "spin_in_its_sphere_in_HSE06": {"s": -0.002, "d": 0.002}, "isotropic_a_MHz": {"HSE06": -15.3, "DD-PBE0": -15.4, "r²SCAN": -15.7, "PBEsol": -11.7}, "axial_b_MHz": {"HSE06": 2.33, "DD-PBE0": 2.39, "r²SCAN": 2.05, "PBEsol": 2.03}, "principal_values_in_HSE06_MHz": [-17.8, -17.5, -10.6], "axis_of_b_in_HSE06": "0.93 0.04 0.37", "quadrupole_coupling_eQVzz/h_MHz": {"HSE06": 4.72, "DD-PBE0": 4.86, "r²SCAN": 4.32, "PBEsol": 4.02}, "η_in_HSE06": 0.56}], "agreement_between_methods": {"about": "Each is against HSE06. The overlap is 1 − Σ|s − s′|/Σ(|s| + |s′|) over all atoms, and is 1 where their spins are the same. The counts and the mean are over the shells above that have a principal value of 5 MHz or more in HSE06, and the mean is of the changes' sizes, in the principal value whose axis lies nearest to that of HSE06's largest.", "DD-PBE0": {"overlap_of_the_atoms'_spins": 0.98, "shells_with_the_same_sign_of_a": "8 of 8", "same_strongest_shell": true, "mean_change_in_the_largest_principal_value_percent": 3}, "r²SCAN": {"overlap_of_the_atoms'_spins": 0.97, "shells_with_the_same_sign_of_a": "8 of 8", "same_strongest_shell": true, "mean_change_in_the_largest_principal_value_percent": 10}, "PBEsol": {"overlap_of_the_atoms'_spins": 0.9, "shells_with_the_same_sign_of_a": "8 of 8", "same_strongest_shell": true, "mean_change_in_the_largest_principal_value_percent": 16}}, "host_crystal": {"space_group": "R-3c", "primitive_cell_Å": ["-4.7596 0.0000 0.0000", "2.3798 -4.1219 0.0000", "-2.3798 1.3740 4.3321"], "supercell_matrix": [[-2, -3, -1], [0, 2, -1], [3, 0, -1]], "nearest_image_Å": 12.7}, "run_times": ["a rough start in PBEsol or PBEsol+U, an HSE06 relaxation, and the couplings in HSE06 and then in the three other methods, in VASP (190 atoms): 5,456 s on 16 vCPUs (AMD EPYC)."]}